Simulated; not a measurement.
{"title": "Selective deposition: Hf(MeCp)₂Me(OMe) [methoxo(methyl)bis(methylcyclopentadienyl)hafnium] on a layer of the inhibitor BuSH [butanethiol] on amorphous HfO₂ with 6.7 OH per nm²", "layer": {"each_molecule_binds_by": "BuSH + OH* → C₄H₉S* + H₂O", "molecules_in_the_full_cell": 4, "molecules_per_nm2": 3.3, "note": "The layer is taken as given here, whether or not it would form and last at a process's temperature."}, "notation": "A star marks what is bound to the surface, and an inhibitor's group is written as its formula in square brackets.", "series": [{"series": "Selective deposition: Hf(MeCp)₂Me(OMe) [methoxo(methyl)bis(methylcyclopentadienyl)hafnium] on a layer of BuSH [butanethiol] on each surface", "what_changes": "the surface"}, {"series": "Selective deposition: each precursor on a layer of BuSH [butanethiol] on amorphous HfO₂ with 6.7 OH per nm²", "what_changes": "the precursor"}, {"series": "Selective deposition: Hf(MeCp)₂Me(OMe) [methoxo(methyl)bis(methylcyclopentadienyl)hafnium] on a layer of each inhibitor on amorphous HfO₂ with 6.7 OH per nm²", "what_changes": "the inhibitor"}], "method": {"slab": "The slab was cut from a glass that the learned potential PET-MAD-S 1.6 quenched from the melt, and that r²SCAN+rVV10 relaxed to zero stress. Its lower part is held, and carries three split water molecules. That potential placed the water, and annealed the slab, and r²SCAN+rVV10 then chose among several forms. Learned potentials proposed the layer's packing. For this record DFT relaxed all but the 49 held atoms of the slab's 153 (Hf₂₈C₁₆H₄₆S₄O₅₉), in a periodic cell of 11.05 by 10.82 Å at 92° (1.19 nm²) that is 32.5 Å high. Those atoms and that height are the full layer's.", "dft": "Plane-wave PAW DFT, with a cutoff of 540 eV (around which the plane waves fade out), the Γ point alone, Gaussian smearing of 0.01 eV and a dipole correction. Each gas is one molecule in a box, at the same cutoff. Structures were converged on r²SCAN+rVV10's own forces, to 0.05 eV/Å, or at worst 0.1, unless a doubt says otherwise, by our optimiser, in which a learned potential only chooses the next point. Each energy is then a single point with a search for lower electronic states, magnetic ones included. The values in HSE06-D3(BJ), optB88-vdW, rev-vdW-DF2 and ωB97M-V are such single points on r²SCAN+rVV10's structures, and not those methods' own minima or saddles.", "search": "The structures were proposed by the potential PET-MAD (PET-MAD-S 1.6, learned from r²SCAN without spin), with D3(BJ) added. For binding, the whole precursor was dropped on the layer from up to 30 starts, and the lowest were briefly annealed with the layer. A reaction's own start counts as bound too, unless the potential's way in to it has a hump that would hinder it. A lower start behind such a hump is noted, or listed as a reaction if it binds by over 1.8 eV. Each search's energies count from the lowest, in DFT, of a few forms of the layer alone, among them any lower one that it had itself made. These reactions were searched, unless a note says otherwise: the sort that is fastest on the clean face and up to two others, at the roomiest places that the layer leaves, and the likeliest of a few sorts of attack on the inhibitor. For each, the precursor was lowered into the layer from up to 30 starts, held with its bonds half made, and annealed. The lowest structures were climbed to saddles, or scanned along those bonds. Where the top was low, the precursor was also drawn back out by stages, to look for a higher point on its way in. DFT then converged the best path's top and its products, but didn't follow the path between them. A saddle has a negative curvature in DFT along the reacting bonds, and may have soft unstable motions besides. Where none was reached, the top is a structure that springs held, without the springs' energy, which can lie above or below the true saddle. Where the way in has a top too, the values are for the one whose free energy at 500 K is estimated to be higher, and each rate takes whichever is higher by its own method and temperature. A second learned potential also annealed some of the best structures, and its structure is used where DFT found that clearly lower. Where that had lowered a saddle much, its products were also relaxed from there, and are given if they're clearly lower. A lower pose or path, or another reaction altogether, may exist.", "warnings": "The optimiser's points go through the program's interface for dynamics, which can warn of a trajectory's energy whenever the search jumps to an unrelated structure. A real change of electronic state at a given structure shows against its single point, and is then listed as a doubt.", "states": "All of these are r²SCAN+rVV10's, unless a key names another method. An atom's number is its place in the cell, and a bonded neighbour is any atom within about 1.3 times the sum of the covalent radii, which at a saddle can be a mere contact. Energies count from the surface before the step, with any arriving gas far away. A slab's gap and edges are those of the whole thin slab at its k-points, surface states and underside included, so they aren't the material's own. The dipole is the whole cell's, and is positive where its positive end is on top. The room above a site is the mean distance to the inhibitors' nearest heavy atom from points 1.5, 3 and 4.5 Å above it, each counted up to 6 Å. Positions are those of the precursor and the atoms that hold it, with the vacuum along +z.", "rates": "Rates are by transition-state theory, from each named method's energies on r²SCAN+rVV10's structures, with a value for each temperature. The spread is the range of the methods' logarithms. rev-vdW-DF2 and optB88-vdW are close kin, so their agreement shows little. Gases are ideal, with their translation, rigid rotation, symmetry number and spin. Calculated vibrations are r²SCAN+rVV10's harmonic ones, of the whole molecule and of the surface's light atoms that it engages. A small imaginary one counts as real, and any under 50 cm⁻¹ is raised to that. Estimated vibrations come from a rule of ours, which turns a gas's rigid motions into soft vibrations and is fitted to calculated ones, so their prefactors are only typical ones. On 919 calculated states, most of them outside that fit, it misses the free energy's thermal part by 12% on average (about 13-fold in a rate at 280 °C), and by far more with bulky ligands, so it's shifted to match a like calculated state where there is one. For a bulky precursor that is bonded or reacting on an insulator's layer, that shift instead comes from fits of ours to how tightly its structure is held, made on about 4,000 calculated states. With each face left out in turn, they miss those states' thermal part by 5% on average (about threefold in a rate at 250 °C). They're less sure in the most crowded states, and at a top that is no saddle. Every site is taken to cover 0.2 nm², to match the calculated one, to ignore its neighbours and to trap each molecule that strikes it while it's empty. Desorption follows from that by detailed balance. “At once” marks a constant over kT/h, about 10¹³ s⁻¹, where this theory fails and no spread is given. A reaction's rate is how fast an unreacted site is converted for good, if that were its only reaction. A product can fall back until its by-product leaves, or until a further step uses it up, which is assumed to take a second. Only the time that a site spends unreacted is counted, so a rate can exceed that step's. The rate includes the wait for a molecule, so it can't exceed the collisions, and methods that all reach that limit may still differ on the barrier. Tunnelling, other conformers and a weakly bound molecule's free gliding are left out, so the spread isn't the whole error. These are single steps on an ideal face, and not rates of growth."}, "known_errors": ["This method's transition states missed our check against measurements: r²SCAN+rVV10 put 18 of 19, mostly of small molecules on silicon and metals, lower against the gas than experiments do, and was off by 0.38 eV on average (76% of their mean size, or 3.7 decades in a rate at 250 °C), and rev-vdW-DF2 by 0.30 eV (59%). A second check judged r²SCAN+rVV10's mean errors by pass marks that we fixed beforehand. Its measurements are mostly of small molecules, and its desorptions mostly of weakly bound ones, near 200 K. The 55 free-energy barriers to desorption from metals were 22% off, mostly too high, which passes, but is no better than guessing one value for all (rev-vdW-DF2 was 30% off, mostly too low, and misses). Without Au and Ag r²SCAN+rVV10's error is 32%, which would miss. The 31 on bare oxides and graphite were 18% off, which passes (rev-vdW-DF2 was 29% off, and misses). The 20 prefactors of desorption were 1.5 decades off, mostly too high, which only just passes, but is no better than guessing one value for all. The 16 free-energy barriers to a first reaction on metals were 26% off, mostly too low, which misses (rev-vdW-DF2 was 26% off, mostly too low, and misses). The 14 free-energy barriers to a layer's decomposition on metals were 51% off, mostly too high, which misses, and is no better than guessing one value for all (rev-vdW-DF2 was 50% off, and misses). The worst was four times too high, in a perfect layer that left its fragments no free site, and 3 more layers gave no value. The 10 chances that a precursor reacts at a collision were 4.2 decades off, too high in 8, which misses, and is no better than guessing one value for all (rev-vdW-DF2 was 4.0 decades off, too high in 8, and misses). About half of those references are our estimates from the dose that saturates a face, whereas the calculation is for its best site. The 12 chances that H₂ or CH₄ reacts at a collision with a metal were 1.6 decades off, too high in 12, which passes (rev-vdW-DF2 was 1.0 decades off, too high in 10, and passes). The 43 full layers' densities were 27% off, which misses. On metals the outcome was right for 42 of 43 molecules that react on heating, and 18 of 27 that leave whole, which misses. Another 5 of its slowest cases hadn't ended. No rate was checked for a precursor of Mo, Ru or Hf, on a native oxide, or for any precursor on a layer.", "The layer is one packing in a small periodic cell, on an ideal slab, and a missing molecule repeats in every cell. A real layer has a range of gaps, and boundaries and dirt, and can spread aside to make room. A co-reactant can also change it, as by hydrolysing a silane's remaining ligands. So these numbers don't say whether a real film grows. No barrier in a layer has been checked against a measurement.", "Forty cases on layers were searched again, from another seed and with twice the effort. In r²SCAN+rVV10, 76 bound states moved by 0.06 eV on average (5% of the binding), and three were lower by 0.2 to 0.9 eV. 126 reactions' tops moved by 0.15 eV (13% of their mean distance from the gas's level): 12 were lower by 0.2 to 1.3 eV, and 14 higher by 0.2 to 1.0. So the fastest rate at 250 °C moved over a hundredfold on 17 of 75 faces. Both searches share their potentials and their rules for sites, and can miss the same path.", "Outside the rates, energies are electronic ones, extrapolated to no smearing, with no zero-point, thermal or entropy terms and no spin–orbit coupling. They hold for this slab and coverage, and the slab's size wasn't varied for this case.", "These are calculated steps on ideal slabs, and no forecast of whether or where a film grows, even where the methods agree. A rule that we built on such steps called 22 of 50 published cases of selective deposition rightly (44%), where always saying “no selectivity” gets 25."], "doubts": ["This is one patch of 1.2 nm² of one glass, whose sites differ from each other and from other patches'."], "on_the_full_layer": {"the_layer_alone": {"room_above_the_roomiest_site_Å": 2.7, "gap_eV": {"r²SCAN+rVV10": 3.86, "HSE06-D3(BJ)": 4.75}, "band_edges_from_the_vacuum_eV": {"r²SCAN+rVV10": {"highest_filled": -5.71, "lowest_empty": -1.85}, "HSE06-D3(BJ)": {"highest_filled": -6.21, "lowest_empty": -1.46}}, "dipole_e_Å": 0.21}, "binding": {"value": {"quantity": "adsorption energy of the whole precursor, which is negative where it binds", "eV": {"r²SCAN+rVV10": -1.05, "HSE06-D3(BJ)": -1.09, "optB88-vdW": -1.32, "rev-vdW-DF2": -0.92, "ωB97M-V": -1.25}, "agreement": "The slab's 5 methods with dispersion agree on the sign, and span 0.40 eV, or 38% of r²SCAN+rVV10's value."}, "held_by": "no bond or hydrogen bond, going by distances", "shortest_distances_Å": {"its Hf to an inhibitor's H": 3.17}, "height_of_its_Hf_above_the_undisturbed_layer's_highest_heavy_atom_Å": 0.8, "bader_charge_of_the_bound_molecule_e": 0.01}, "reactions": [{"sort": "exchange of its OMe with the face's O–H", "equation": "O–H* + Hf(MeCp)₂Me(OMe) → O–Hf(MeCp)₂Me* + MeOH"}, {"sort": "exchange of its Me with the face's O–H", "equation": "O–H* + Hf(MeCp)₂Me(OMe) → O–Hf(MeCp)₂(OMe)* + CH₄"}, {"sort": "an attack at the S that anchors the inhibitor, with a ligand going to the face's Hf", "equation": "[C₄H₉S]* + Hf(MeCp)₂Me(OMe) → Me* + [C₄H₉S]Hf(MeCp)₂(OMe)"}], "not_searched": ["The clean face's reaction Hf(MeCp)₂Me(OMe) → Hf(MeCp)₂(OMe)* + Me* wasn't searched here."], "rates": {"celsius": [150, 250, 350], "gas_pressure_Pa": 10, "log10_collisions_with_a_site_per_second": [4.1, 4.1, 4.0], "the_whole_molecule": {"vibrations": "estimated", "entropy_of_adsorption_J_per_mol_K_at_250_C_and_1_bar": -209, "desorption": {"log10_prefactor_per_second_at_250_C": 18.8, "arrhenius_activation_energy_eV_at_250_C": {"r²SCAN+rVV10": 0.94, "rev-vdW-DF2": 0.81, "optB88-vdW": 1.21, "HSE06-D3(BJ)": 0.97, "ωB97M-V": 1.14}, "log10_rate_constant_per_second": {"r²SCAN+rVV10": [7.6, 9.7, 11.2], "rev-vdW-DF2": [9.1, 11.0, 12.2], "optB88-vdW": [4.3, 7.1, 9.0], "HSE06-D3(BJ)": [7.1, 9.4, 10.9], "ωB97M-V": [5.2, 7.8, 9.6], "spread": [4.8, 3.9, 3.2]}}, "log10_share_of_sites_taken_if_it_did_not_react": {"r²SCAN+rVV10": [-3.5, -5.7, -7.1], "rev-vdW-DF2": [-5.0, -6.9, -8.2], "optB88-vdW": [-0.4, -3.0, -4.9], "HSE06-D3(BJ)": [-3.0, -5.3, -6.8], "ωB97M-V": [-1.1, -3.7, -5.5], "spread": [4.6, 3.9, 3.3]}}, "reactions": [{"equation": "O–H* + Hf(MeCp)₂Me(OMe) → O–Hf(MeCp)₂Me* + MeOH"}, {"equation": "O–H* + Hf(MeCp)₂Me(OMe) → O–Hf(MeCp)₂(OMe)* + CH₄"}, {"equation": "[C₄H₉S]* + Hf(MeCp)₂Me(OMe) → Me* + [C₄H₉S]Hf(MeCp)₂(OMe), where the inhibitor's group is in square brackets", "vibrations": "calculated and estimated", "over_its_transition_state_from_the_bound_molecule": {"log10_prefactor_per_second_at_250_C": 10.5, "arrhenius_activation_energy_eV_at_250_C": {"r²SCAN+rVV10": 1.67, "rev-vdW-DF2": 1.74, "optB88-vdW": 1.72, "HSE06-D3(BJ)": 1.64, "ωB97M-V": 1.59}, "log10_rate_constant_per_second": {"r²SCAN+rVV10": [-9.5, -5.7, -3.1], "rev-vdW-DF2": [-10.3, -6.3, -3.6], "optB88-vdW": [-10.0, -6.0, -3.4], "HSE06-D3(BJ)": [-9.1, -5.3, -2.8], "ωB97M-V": [-8.4, -4.8, -2.4], "spread": [1.9, 1.5, 1.2]}}, "log10_reverse_rate_constant_per_second": {"r²SCAN+rVV10": [7.9, 8.7, 9.3], "rev-vdW-DF2": [7.9, 8.7, 9.3], "optB88-vdW": [7.8, 8.7, 9.3], "HSE06-D3(BJ)": [7.8, 8.7, 9.3], "ωB97M-V": [7.8, 8.7, 9.3], "spread": [0.1, 0.0, 0.0]}, "log10_chance_that_a_colliding_molecule_reacts_before_it_leaves": {"r²SCAN+rVV10": [-17.0, -15.4, -14.2], "rev-vdW-DF2": [-19.4, -17.3, -15.8], "optB88-vdW": [-14.3, -13.2, -12.4], "HSE06-D3(BJ)": [-16.2, -14.7, -13.7], "ωB97M-V": [-13.6, -12.6, -11.9], "spread": [5.8, 4.7, 3.9]}, "log10_rate_per_site_per_second_if_it_were_the_only_reaction": {"r²SCAN+rVV10": [-12.9, -11.3, -10.2], "rev-vdW-DF2": [-15.3, -13.2, -11.8], "optB88-vdW": [-10.4, -9.1, -8.3], "HSE06-D3(BJ)": [-12.1, -10.7, -9.6], "ωB97M-V": [-9.5, -8.6, -7.9], "spread": [5.8, 4.6, 3.9]}}]}}, "on_the_layer_with_one_molecule_missing": {"the_layer_alone": {"room_above_the_roomiest_site_Å": 3.8, "gap_eV": {"r²SCAN+rVV10": 4.25, "HSE06-D3(BJ)": 5.17}, "band_edges_from_the_vacuum_eV": {"r²SCAN+rVV10": {"highest_filled": -5.83, "lowest_empty": -1.59}, "HSE06-D3(BJ)": {"highest_filled": -6.34, "lowest_empty": -1.17}}, "dipole_e_Å": 0.38}, "binding": {"value": {"quantity": "adsorption energy of the whole precursor, which is negative where it binds", "eV": {"r²SCAN+rVV10": -0.91, "HSE06-D3(BJ)": -1.01, "optB88-vdW": -1.2, "rev-vdW-DF2": -0.83, "ωB97M-V": -1.08}, "agreement": "The slab's 5 methods with dispersion agree on the sign, and span 0.37 eV, or 41% of r²SCAN+rVV10's value."}, "held_by": "no bond or hydrogen bond, going by distances", "shortest_distances_Å": {"its C to an inhibitor's H": 2.54}, "height_of_its_Hf_above_the_undisturbed_layer's_highest_heavy_atom_Å": 1.7, "bader_charge_of_the_bound_molecule_e": 0.01}, "reactions": [{"sort": "exchange of its OMe with the face's O–H", "equation": "O–H* + Hf(MeCp)₂Me(OMe) → O–Hf(MeCp)₂Me* + MeOH"}, {"sort": "exchange of its Me with the face's O–H", "equation": "O–H* + Hf(MeCp)₂Me(OMe) → O–Hf(MeCp)₂(OMe)* + CH₄", "outcome": "DFT converged a saddle, which in the learned potential leads from the whole precursor to the products. On the way in between the inhibitors, the potential found no hump that lay above both its own top of the reaction and a level 1.1 eV under the gas.", "values": [{"quantity": "energy of the saddle, from the layer and the gas apart", "eV": {"r²SCAN+rVV10": -0.38, "HSE06-D3(BJ)": -0.41, "optB88-vdW": -0.59, "rev-vdW-DF2": -0.18, "ωB97M-V": -0.48}, "agreement": "The slab's 5 methods with dispersion agree on the sign, and span 0.41 eV, or 108% of r²SCAN+rVV10's value."}, {"quantity": "barrier, from the bound precursor to the saddle", "eV": {"r²SCAN+rVV10": 0.53, "HSE06-D3(BJ)": 0.6, "optB88-vdW": 0.61, "rev-vdW-DF2": 0.66, "ωB97M-V": 0.6}, "agreement": "The slab's 5 methods with dispersion span 0.13 eV, or 25% of r²SCAN+rVV10's value."}, {"quantity": "that top less the same reaction's on the clean face, each from its own reactants apart, in its own cell and at its own best site, which needn't be the same one", "eV": {"r²SCAN+rVV10": 0.25, "HSE06-D3(BJ)": 0.25, "optB88-vdW": 0.06, "rev-vdW-DF2": 0.23, "ωB97M-V": 0.01}, "agreement": "The slab's 5 methods with dispersion agree on the sign, and span 0.24 eV, or 96% of r²SCAN+rVV10's value."}, {"quantity": "reaction energy with all the products on the surface, from the layer and the gas apart", "eV": {"r²SCAN+rVV10": -2.51, "HSE06-D3(BJ)": -2.57, "optB88-vdW": -2.8, "rev-vdW-DF2": -2.32, "ωB97M-V": -2.65}, "agreement": "The slab's 5 methods with dispersion agree on the sign, and span 0.48 eV, or 19% of r²SCAN+rVV10's value."}, {"quantity": "reaction energy with its last product in the gas, from the layer and the gas apart", "eV": {"r²SCAN+rVV10": -2.41, "HSE06-D3(BJ)": -2.5, "optB88-vdW": -2.65, "rev-vdW-DF2": -2.25, "ωB97M-V": -2.56}, "agreement": "The slab's 5 methods with dispersion agree on the sign, and span 0.40 eV, or 17% of r²SCAN+rVV10's value."}], "states": [{"state": "the reaction's top", "energy_eV": -0.38, "lengths_Å": {"H99–C169": 1.48, "Hf142–O98": 2.14, "O98–H99": 1.13, "Hf142–C169": 2.6}, "height_of_its_Hf_above_the_undisturbed_layer's_highest_heavy_atom_Å": 0.3, "bonded_neighbours_Å": {"O98": "H99 1.13, Hf55 1.99, Hf142 2.14", "H99": "O98 1.13, Hf142 2.11", "Hf142": "O174 2.08, O98 2.14, H99 2.11, 11 C at 2.49 to 2.65", "C169": "H172 1.09, H171 1.09, H170 1.10, Hf142 2.60"}, "bader_charges_e": {"O98": -1.29, "H99": 0.5, "Hf142": 2.35, "C169": -0.44}, "gap_eV": {"r²SCAN+rVV10": 4.0, "HSE06-D3(BJ)": 4.9}, "dipole_e_Å": 0.61}, {"state": "the products on the surface", "energy_eV": -2.51, "lengths_Å": {"H99–C169": 1.09, "Hf142–O98": 1.93, "O98–H99": 5.84, "Hf142–C169": 5.74}, "height_of_its_Hf_above_the_undisturbed_layer's_highest_heavy_atom_Å": -0.1, "bonded_neighbours_Å": {"O98": "Hf142 1.93, Hf55 1.95", "H99": "C169 1.09", "Hf142": "O98 1.93, O174 2.00, 10 C at 2.52 to 2.59", "C169": "H99 1.09, H170 1.09, H171 1.09, H172 1.09"}, "bader_charges_e": {"O98": -1.27, "H99": 0.01, "Hf142": 2.4, "C169": 0.01}, "gap_eV": {"r²SCAN+rVV10": 4.03, "HSE06-D3(BJ)": 4.85}, "dipole_e_Å": 0.68}, {"state": "the surface without what leaves", "energy_eV": -2.41, "lengths_Å": {"Hf142–O98": 1.98}, "height_of_its_Hf_above_the_undisturbed_layer's_highest_heavy_atom_Å": 0.0, "bonded_neighbours_Å": {"O98": "Hf55 1.95, Hf142 1.98", "Hf142": "O174 1.96, O98 1.98, 10 C at 2.52 to 2.57"}, "bader_charges_e": {"O98": -1.29, "Hf142": 2.4}, "gap_eV": {"r²SCAN+rVV10": 3.95, "HSE06-D3(BJ)": 4.81}, "dipole_e_Å": 0.53}]}, {"sort": "an attack at the S that anchors the inhibitor, with a ligand going to the face's Hf", "equation": "[C₄H₉S]* + Hf(MeCp)₂Me(OMe) → Me* + [C₄H₉S]Hf(MeCp)₂(OMe)", "outcome": "DFT converged a saddle. On the way in between the inhibitors, the potential found no hump that lay above both its own top of the reaction and a level 1.1 eV under the gas.", "doubts": ["Some of these results are doubtful; see the notes after them."], "values": [{"quantity": "energy of the saddle, from the layer and the gas apart", "eV": {"r²SCAN+rVV10": 0.49, "HSE06-D3(BJ)": 0.43, "optB88-vdW": 0.29, "rev-vdW-DF2": 0.68, "ωB97M-V": 0.25}, "agreement": "The slab's 5 methods with dispersion agree on the sign, and span 0.43 eV, or 88% of r²SCAN+rVV10's value."}, {"quantity": "barrier, from the bound precursor to the saddle", "eV": {"r²SCAN+rVV10": 1.39, "HSE06-D3(BJ)": 1.44, "optB88-vdW": 1.49, "rev-vdW-DF2": 1.51, "ωB97M-V": 1.33}, "agreement": "The slab's 5 methods with dispersion span 0.18 eV, or 13% of r²SCAN+rVV10's value."}, {"quantity": "reaction energy with all the products on the surface, from the layer and the gas apart", "eV": {"r²SCAN+rVV10": 0.47, "HSE06-D3(BJ)": 0.37, "optB88-vdW": 0.22, "rev-vdW-DF2": 0.64, "ωB97M-V": 0.2}, "agreement": "The slab's 5 methods with dispersion agree on the sign, and span 0.44 eV, or 94% of r²SCAN+rVV10's value."}, {"quantity": "reaction energy with its last product in the gas, from the layer and the gas apart", "eV": {"r²SCAN+rVV10": 0.91, "HSE06-D3(BJ)": 1.09, "optB88-vdW": 0.99, "rev-vdW-DF2": 0.84, "ωB97M-V": 0.99}, "agreement": "The slab's 5 methods with dispersion agree on the sign, and span 0.25 eV, or 27% of r²SCAN+rVV10's value."}], "states": [{"state": "the reaction's top", "energy_eV": 0.49, "lengths_Å": {"Hf142–S132": 3.06, "C169–Hf55": 2.52, "Hf142–C169": 2.59, "S132–Hf55": 2.9}, "height_of_its_Hf_above_the_undisturbed_layer's_highest_heavy_atom_Å": -0.1, "bonded_neighbours_Å": {"Hf55": "O80 2.02, O98 2.04, O72 2.14, O70 2.16, O92 2.19, C169 2.52, S132 2.90", "S132": "C131 1.83, Hf71 2.73, Hf55 2.90, Hf142 3.06", "Hf142": "O174 1.95, H172 2.33, 11 C at 2.49 to 2.63, S132 3.06", "C169": "H172 1.08, H170 1.08, H171 1.09, Hf55 2.52, Hf142 2.59"}, "bader_charges_e": {"Hf55": 2.66, "S132": -0.67, "Hf142": 2.28, "C169": -0.54}, "gap_eV": {"r²SCAN+rVV10": 3.58, "HSE06-D3(BJ)": 4.4}, "dipole_e_Å": 0.86}, {"state": "the products on the surface", "energy_eV": 0.47, "lengths_Å": {"Hf142–S132": 2.69, "C169–Hf55": 2.28, "Hf142–C169": 3.58, "S132–Hf55": 3.35}, "height_of_its_Hf_above_the_undisturbed_layer's_highest_heavy_atom_Å": -0.1, "bonded_neighbours_Å": {"Hf55": "O98 2.04, O80 2.05, O72 2.13, O70 2.19, O92 2.21, C169 2.28", "S132": "C131 1.84, Hf142 2.69, Hf71 2.94", "Hf142": "O174 1.93, 10 C at 2.47 to 2.60, S132 2.69", "C169": "H172 1.09, H171 1.09, H170 1.10, Hf55 2.28"}, "bader_charges_e": {"Hf55": 2.66, "S132": -0.68, "Hf142": 2.28, "C169": -0.43}, "gap_eV": {"r²SCAN+rVV10": 3.02, "HSE06-D3(BJ)": 3.93}, "dipole_e_Å": 1.03}, {"state": "the surface without what leaves", "energy_eV": 0.91, "lengths_Å": {"C169–Hf55": 2.57}, "bonded_neighbours_Å": {"Hf55": "O80 1.95, O98 2.00, O72 2.11, O70 2.11, O92 2.23, C169 2.57", "C169": "H171 1.10, H172 1.10, H170 1.11, Hf71 2.39, Hf55 2.57"}, "bader_charges_e": {"Hf55": 2.67, "C169": -0.59}, "gap_eV": {"r²SCAN+rVV10": 4.26, "HSE06-D3(BJ)": 5.17}, "dipole_e_Å": 0.39}], "notes_on_the_results": {"doubts": ["The surface without what leaves was built afresh from the undisturbed layer, which gave a lower form than the search's own. No path to that form was searched."]}}], "not_searched": ["The clean face's reaction Hf(MeCp)₂Me(OMe) → Hf(MeCp)₂(OMe)* + Me* wasn't searched here."], "rates": {"celsius": [150, 250, 350], "gas_pressure_Pa": 10, "log10_collisions_with_a_site_per_second": [4.1, 4.1, 4.0], "the_whole_molecule": {"vibrations": "estimated", "entropy_of_adsorption_J_per_mol_K_at_250_C_and_1_bar": -209, "desorption": {"log10_prefactor_per_second_at_250_C": 18.8, "arrhenius_activation_energy_eV_at_250_C": {"r²SCAN+rVV10": 0.79, "rev-vdW-DF2": 0.72, "optB88-vdW": 1.09, "HSE06-D3(BJ)": 0.89, "ωB97M-V": 0.97}, "log10_rate_constant_per_second": {"r²SCAN+rVV10": [9.3, 11.1, 12.3], "rev-vdW-DF2": [10.2, 11.8, 12.9], "optB88-vdW": [5.8, 8.3, 9.9], "HSE06-D3(BJ)": [8.1, 10.1, 11.5], "ωB97M-V": [7.2, 9.4, 10.9], "spread": [4.4, 3.5, 3.0]}}, "log10_share_of_sites_taken_if_it_did_not_react": {"r²SCAN+rVV10": [-5.1, -7.0, -8.3], "rev-vdW-DF2": [-6.0, -7.7, -8.9], "optB88-vdW": [-1.7, -4.2, -5.9], "HSE06-D3(BJ)": [-4.0, -6.1, -7.5], "ωB97M-V": [-3.1, -5.4, -6.9], "spread": [4.3, 3.5, 3.0]}}, "reactions": [{"equation": "O–H* + Hf(MeCp)₂Me(OMe) → O–Hf(MeCp)₂Me* + MeOH"}, {"equation": "O–H* + Hf(MeCp)₂Me(OMe) → O–Hf(MeCp)₂(OMe)* + CH₄", "vibrations": "calculated and estimated", "over_its_transition_state_from_the_bound_molecule": {"log10_prefactor_per_second_at_250_C": 9.5, "log10_rate_constant_per_second": {"r²SCAN+rVV10": [4.2, 5.2, 5.9], "rev-vdW-DF2": [2.7, 4.0, 4.9], "optB88-vdW": [3.3, 4.5, 5.3], "HSE06-D3(BJ)": [3.5, 4.6, 5.4], "ωB97M-V": [3.4, 4.6, 5.4], "spread": [1.5, 1.2, 1.0]}}, "log10_rate_per_site_per_second_if_it_were_the_only_reaction": {"r²SCAN+rVV10": [-0.9, -1.8, -2.4], "rev-vdW-DF2": [-3.3, -3.7, -4.0], "optB88-vdW": [1.6, 0.3, -0.6], "HSE06-D3(BJ)": [-0.5, -1.4, -2.1], "ωB97M-V": [0.3, -0.8, -1.5], "spread": [4.9, 4.0, 3.4]}}, {"equation": "[C₄H₉S]* + Hf(MeCp)₂Me(OMe) → Me* + [C₄H₉S]Hf(MeCp)₂(OMe), where the inhibitor's group is in square brackets", "vibrations": "estimated", "over_its_transition_state_from_the_bound_molecule": {"log10_prefactor_per_second_at_250_C": 10.0, "log10_rate_constant_per_second": {"r²SCAN+rVV10": [-6.8, -3.6, -1.4], "rev-vdW-DF2": [-8.2, -4.7, -2.4], "optB88-vdW": [-8.0, -4.6, -2.2], "HSE06-D3(BJ)": [-7.3, -4.0, -1.8], "ωB97M-V": [-6.0, -3.0, -0.9], "spread": [2.2, 1.7, 1.5]}}, "log10_rate_per_site_per_second_if_it_were_the_only_reaction": {"r²SCAN+rVV10": [-11.9, -10.6, -9.7], "rev-vdW-DF2": [-14.3, -12.5, -11.3], "optB88-vdW": [-9.7, -8.8, -8.1], "HSE06-D3(BJ)": [-11.3, -10.1, -9.2], "ωB97M-V": [-9.2, -8.4, -7.8], "spread": [5.1, 4.1, 3.5]}}]}}, "run_times": ["annealing of the layer with the learned potential PET-MAD and D3(BJ), 2 runs (141 to 153 atoms): 568 to 1,137 s each on 16 vCPUs (AMD EPYC).", "search for the precursor's poses on the layer with the learned potential PET-MAD and D3(BJ), 2 runs (177 to 189 atoms): 976 to 1,258 s each on 16 vCPUs (AMD EPYC).", "search for the precursor's reaction in the layer with the learned potential PET-MAD and D3(BJ), 6 runs (177 to 189 atoms): 3,586 to 5,468 s each on 16 vCPUs (AMD EPYC).", "r²SCAN+rVV10 relaxation of a molecule in the DFT code, with the learned potential PET-MAD choosing the steps, 3 runs (36 to 46 atoms): 74 to 157 s each on 16 vCPUs (AMD EPYC, Intel Xeon).", "r²SCAN+rVV10 single point of a molecule in the DFT code, with a search for lower electronic states, 3 runs (36 to 46 atoms): 57 to 97 s each on 16 vCPUs (AMD EPYC).", "r²SCAN+rVV10 relaxation, with the learned potential PET-MAD choosing the steps, 33 runs (131 to 189 atoms): 50 to 442 s each on 16 vCPUs (AMD EPYC, Intel Xeon).", "anneals by molecular dynamics, and relaxations with a learned potential, and not DFT, 8 runs (177 to 189 atoms): 154 to 213 s each on one shared H100.", "r²SCAN+rVV10 single point, with a search for lower electronic states, 26 runs (131 to 189 atoms): 134 to 411 s each on 16 vCPUs (AMD EPYC, Intel Xeon).", "r²SCAN+rVV10 search for a saddle in the DFT code, with the learned potential PET-MAD choosing the steps, 11 runs (177 to 189 atoms): 142 to 460 s each on 16 vCPUs (AMD EPYC, Intel Xeon).", "r²SCAN+rVV10 relaxation of a molecule in the DFT code, with the learned potential PET-MAD choosing the steps, 2 runs (5 to 6 atoms): 16 to 27 s each on 8 vCPUs (AMD EPYC).", "r²SCAN+rVV10 single point of a molecule in the DFT code, with a search for lower electronic states, 2 runs (5 to 6 atoms): 23 to 31 s each on 8 vCPUs (AMD EPYC).", "rev-vdW-DF2 single point, with a search for lower electronic states, 5 runs (131 to 183 atoms): 60 to 103 s each on 16 vCPUs (AMD EPYC, Intel Xeon).", "optB88-vdW single point, with a search for lower electronic states, 5 runs (131 to 183 atoms): 80 to 193 s each on 16 vCPUs (AMD EPYC, Intel Xeon).", "HSE06-D3(BJ) single point, with a search for lower electronic states, 2 runs (141 to 153 atoms): 24 to 31 s each on one H200.", "ωB97M-V single point, with a search for lower electronic states, 2 runs (141 to 153 atoms): 43 to 54 s each on one H200.", "rev-vdW-DF2 single point of a molecule in the DFT code, with a search for lower electronic states, 3 runs (36 to 46 atoms): 27 to 56 s each on 16 vCPUs (AMD EPYC).", "optB88-vdW single point of a molecule in the DFT code, with a search for lower electronic states, 3 runs (36 to 46 atoms): 40 to 62 s each on 16 vCPUs (AMD EPYC, Intel Xeon).", "HSE06-D3(BJ) single point of a molecule in the DFT code, with a search for lower electronic states, 3 runs (36 to 46 atoms): 14 to 16 s each on one H200.", "ωB97M-V single point of a molecule in the DFT code, with a search for lower electronic states, 2 runs (36 to 46 atoms): 22 to 26 s each on one H200.", "rev-vdW-DF2 single point of a molecule in the DFT code, with a search for lower electronic states, 2 runs (5 to 6 atoms): 13 to 16 s each on 8 vCPUs (AMD EPYC).", "optB88-vdW single point of a molecule in the DFT code, with a search for lower electronic states, 2 runs (5 to 6 atoms): 13 to 17 s each on 8 vCPUs (AMD EPYC).", "HSE06-D3(BJ) single point of a molecule in the DFT code, with a search for lower electronic states, 2 runs (5 to 6 atoms): 14 s each on 8 vCPUs (AMD EPYC).", "ωB97M-V single point of a molecule in the DFT code, with a search for lower electronic states, 2 runs (5 to 6 atoms): 40 to 60 s each on 8 vCPUs (AMD EPYC).", "ωB97M-V single point of a molecule in the DFT code, with a search for lower electronic states (46 atoms): 25 s on one H100.", "rev-vdW-DF2 single points on 10 structures in the DFT code, with a search for lower electronic states, 2 runs (177 to 189 atoms): 864 to 912 s each on 16 vCPUs (AMD EPYC).", "optB88-vdW single points on 10 structures in the DFT code, with a search for lower electronic states, 2 runs (177 to 189 atoms): 762 to 1,852 s each on 16 vCPUs (AMD EPYC, Intel Xeon).", "HSE06-D3(BJ) single points on 10 structures in the DFT code, with a search for lower electronic states (189 atoms): 8,515 s on 16 vCPUs (Intel Xeon).", "ωB97M-V single points on 10 structures in the DFT code, with a search for lower electronic states (189 atoms): 26,020 s on 16 vCPUs (AMD EPYC).", "r²SCAN+rVV10 force constants by finite differences in the DFT code, 16 runs (36 to 189 atoms): 168 to 4,010 s each on 16 vCPUs (AMD EPYC, Intel Xeon).", "HSE06-D3(BJ) single points on 10 structures in the DFT code, with a search for lower electronic states (177 atoms): 225 s on one H200.", "ωB97M-V single points on 10 structures in the DFT code, with a search for lower electronic states (177 atoms): 616 s on one H200.", "HSE06-D3(BJ) single point, with a search for lower electronic states, 3 runs (131 to 183 atoms): 450 to 912 s each on 16 vCPUs (AMD EPYC, Intel Xeon).", "ωB97M-V single point, with a search for lower electronic states, 3 runs (131 to 183 atoms): 2,264 to 2,539 s each on 16 vCPUs (AMD EPYC, Intel Xeon)."]}